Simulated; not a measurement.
{"film": "amorphous InGaZnO₄ of low density (5.24 g/cm³)", "defect": "an oxygen vacancy", "method": "Plane-wave PAW DFT in VASP 6.6.1, with the potentials In_d, Ga_d_GW, Zn, O and H, at 450 eV, in a periodic amorphous cell of about 72 metal atoms, made self-consistent at the one k-point (¼, ¼, ¼). Each run begins with a rough one in PBEsol, which in a charged cell gives a BRMIX warning, as it starts from neutral atoms. Every run is a single point at a structure that r²SCAN relaxed in our DFT code, in a cell that a learned potential had quenched. A defect's structure is a minimum from a search about one site. It needn't be the lowest there, nor its charge the stable one. The cell has one defect for about 100 O, and a uniform background cancels any charge. Its O are matched to the perfect film's by the least movement, which also names any vacant site, and a distance from the defect is from the nearest of that site and its H. r²SCAN and LAK are meta-GGAs, and HSE06 is a screened hybrid. A shift is a core electron's binding energy, as XPS sees it, less its element's mean in the perfect cell. An initial-state shift has no hole, and is that of the depth of r²SCAN's 1s level, for the metals too. A shift with the hole comes from the cost in total energy of taking an electron from one atom's O 1s, In 3d, Ga 2p or Zn 2p shell and out of the cell, while the valence electrons relax, without spin, and the atoms and the other core electrons are held. That cost less the 1s level's depth is set against its mean over eight O, or two atoms of that metal, drawn at random from the perfect cell, and the difference is added to the initial-state shift. A defect's cell is aligned with the perfect one on the levels of the half of the atoms that lie furthest from the defect. The atoms described are any hydroxyl's O, the nearest metal to any H on metal and, where electrons are trapped, the nearby metal or pair of metals whose spheres gain most s electrons in r²SCAN. Beside an H, those must also match the metals that hold the electrons in our DFT code. If that leaves no O or no metal, the most changed one is added, which is that within 4 Å whose 1s level the defect moves most, up or down. In, Ga and Zn count as bonded to O within 2.65, 2.35 and 2.5 Å, and to H within 2.45, 2.2 and 2.25, and H to O within 1.3.", "film's_making": "The film is modelled by 8 cubic, periodic and stoichiometric cells of 168 atoms, with no surface and no hydrogen of their own. A learned potential cooled each from a melt, at 10 K/ps from 1,900 to 700 K, in a swollen box that it then released, which left it less dense, with wider voids. r²SCAN relaxed the cells to zero pressure, though a cube keeps a shear stress of about 1 GPa, and aged them: it put a vacancy (neutral, and +2) or a proton at each O, or a hydride beside each metal atom, relaxed, undid that and relaxed again, and kept any form that was over 0.04 eV lower with no O–O or metal–metal bond. A wider search can still find lower ones. A sputtered or ALD film isn't made so, and its structure may differ.", "known_errors": "An initial-state shift can have the wrong sign beside a defect: in our first 450 or so defects, r²SCAN's hole added 0.4 to 1.0 eV at a hydroxyl, and took 0.3 to 1.0 eV from a metal with trapped electrons, 0.2 ± 0.1 from a hydride's metal and 0.1 ± 0.2 from an O beside a vacancy. Beside a charged defect that was alone, with no free carriers, the shifts would be roughly 0.2 eV higher for each positive charge and lower for each negative one, which can be 100% of them, and that isn't added. The few drawn atoms leave the zero of the shifts with a hole unsure by about 0.04 eV, or 8% of a shift of 0.5 eV. In five defects' cells, a cutoff of 600 eV or four k-points moved r²SCAN's shifts by at most 0.01 eV, or 2% of their mean size. Between gases, such shifts were within about 5% of those of PySCF with all electrons, though each metal had only two or three gases. No larger cell was tried, and no second code has repeated a film.", "lab_check": "Against hydroxyls' measured O 1s shifts in eight crystalline hydroxides and oxyhydroxides, r²SCAN's were 14% (0.16 eV) off on average, mostly too small, which passes our bar of 25%. LAK's and HSE06's were 12% off. In amorphous InGaZnO₄, ZnGa₂O₄ and ZnAl₂O₄, seven separations of O 1s from a metal's line, less the same in that metal's own oxide, were 92% (0.23 eV) off in r²SCAN, which misses that bar, though the sources themselves scatter by 0.1 to 0.3 eV. The shifts of metal–metal bonds in GaSe and InSe had the right sign and were 33% too small, but are too few for a test. No shift at a vacancy or a hydride was checked.", "series": "XPS shifts: oxygen vacancies in amorphous InGaZnO₄ of low density (5.24 g/cm³)", "cell": {"name": "cell 8, site 141", "atoms_with_no_defect": "In24 Ga24 Zn24 O96", "side_Å": 13.34, "film's_density_g/cm³": 5.24}, "charge": "+2", "metals_about_the_vacant_site_in_the_perfect_film": "InGa2", "atoms_within_4_Å_of_the_defect_or_described_below,_by_their_numbers_in_this_cell,_xyz_in_Å": "the vacant site: 0.00 0.00 0.00; O 105: -1.01 -1.43 0.57; Ga 38: -1.86 0.28 0.40; Ga 33: 0.71 -1.92 0.90; O 127: 1.55 -0.53 1.69; O 154: -1.63 1.97 -0.31; O 79: 1.19 2.19 -1.00; In 8: 1.97 1.58 0.91; O 94: 1.53 -2.50 -0.61; O 87: -2.23 0.44 2.18; O 119: 0.47 2.32 2.10; Ga 24: -0.45 2.67 -1.64; O 163: 1.96 -0.16 -2.51; O 91: -3.06 -0.61 -0.70; Zn 70: -0.69 1.24 3.15; Ga 46: -2.59 -2.35 -0.01; O 83: 3.57 0.48 -0.11; In 18: 3.15 -1.40 -1.31; Zn 68: 2.59 1.55 -2.16; O 165: -1.31 -0.80 -3.57", "atoms": [{"line": "O 1s of atom 105", "is": "the most changed O within 4 Å", "neighbours_(and_how_many_O_each_metal_has)": "Ga at 1.82 Å (4 O), Ga at 1.91 Å (4 O), Ga at 1.92 Å (4 O)", "from_the_defect_Å": 1.84, "in_the_perfect_film": "Ga at 1.81 Å (4 O), Ga at 1.84 Å (4 O), Zn at 2.01 Å (4 O)", "moved_from_there_Å": 1.22, "initial-state_shift_in_r²SCAN_eV": 0.75, "of_which_the_change_from_the_perfect_film_eV": 0.71, "shift_with_the_hole_eV": {"r²SCAN": 1.06, "LAK": 1.11, "HSE06": 1.12}}, {"line": "Ga 2p of atom 38", "is": "the most changed metal within 4 Å", "neighbours": "O at 1.82, 1.85, 1.86 and 1.91 Å; nearest metal Ga at 2.76 Å", "from_the_defect_Å": 1.93, "in_the_perfect_film": "O at 1.81, 1.84, 1.85 and 1.85 Å; nearest metal Ga at 3.02 Å", "moved_from_there_Å": 0.31, "initial-state_shift_in_r²SCAN_eV": 0.86, "of_which_the_change_from_the_perfect_film_eV": 0.68, "shift_with_the_hole_eV": {"r²SCAN": 0.85, "LAK": 0.88, "HSE06": 0.91}}], "other_atoms_within_4_Å": {"columns": "the atom (and its neighbours), its distance from the defect in Å, its initial-state shift in r²SCAN, and the change in that from the perfect film, in eV", "rows": ["Ga 33 (4 O) 2.24 0.40 0.56", "O 127 (In3Ga) 2.35 0.49 0.49", "O 154 (Ga3) 2.58 0.83 0.24", "O 79 (InGaZn) 2.68 0.25 0.12", "In 8 (6 O) 2.69 0.62 0.13", "O 94 (In2Ga) 3.00 0.15 0.32", "O 87 (Ga2Zn) 3.15 0.40 0.08", "O 119 (In2Zn) 3.16 0.26 0.05", "Ga 24 (4 O) 3.16 0.24 0.08", "O 163 (InGaZn) 3.19 -0.06 0.06", "O 91 (In2Ga2) 3.19 0.48 0.08", "Zn 70 (4 O) 3.46 0.04 -0.01", "Ga 46 (4 O) 3.50 0.54 0.62", "O 83 (In4) 3.60 0.72 -0.04", "In 18 (5 O) 3.69 0.03 0.04", "Zn 68 (3 O) 3.71 0.74 0.08", "O 165 (InGaZn) 3.88 0.21 0.19"]}, "initial-state_shifts_in_r²SCAN_of_the_cell's_95_O": {"mean_change_from_the_perfect_film_of_the_11_within_4_Å_eV": 0.21, "greatest_eV": {"here": 1.18, "at_the_same_sites_in_the_perfect_film": 0.76}, "number_over_+0.8_eV": {"here": 3, "at_the_same_sites_in_the_perfect_film": 0}}, "rough_addition_to_the_shifts_beside_the_defect_if_it_were_alone,_with_no_background_or_free_carriers,_as_a_point_charge_in_the_film's_calculated_static_permittivity_eV": 0.51, "mean_seconds_for_one_hole_on_16_vCPUs,_with_the_last_two_starting_from_r²SCAN's_orbitals": {"the start in PBEsol": 266, "r²SCAN": 405, "LAK": 525, "HSE06": 3006}, "run_times": ["r²SCAN ground state, with core levels and field gradients, in VASP, 2 runs (167 to 168 atoms): 573 to 765 s each on 16 vCPUs (AMD EPYC).", "single points with a core hole in r²SCAN, then LAK, then HSE06, in VASP, 2 runs (167 atoms): 3,861 to 4,545 s each on 16 vCPUs (Intel Xeon).", "LAK ground state, with core levels and field gradients, in VASP (167 atoms): 967 s on 16 vCPUs (AMD EPYC).", "HSE06 ground state, with core levels and field gradients, in VASP (167 atoms): 4,120 s on 16 vCPUs (AMD EPYC)."]}